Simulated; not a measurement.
{"formula": "Ac2Mn2O3Se2", "space_group": "I4/mmm", "property": "refractive index and optical absorption", "method": {"name": "r²SCAN by independent particles, moved to HSE06's gap, without excitons, local fields, phonons or spin–orbit coupling", "program": "dft", "known_error": "We have no test on magnets, and in our tests on 54 other crystals with direct gaps over 1.2 eV, it missed the refractive index measured below the gap by 3% on average."}, "notes": ["In a magnet one shift for all transitions is crude, and those within an ion's own shell, which colour many such crystals, are missing.", "The onsets share the error of HSE06's gap. In our tests on eight chalcogenides of divalent manganese, HSE06 missed the measured gap by 0.3 eV on average, and was about 1 eV too narrow in the one oxide.", "The remaining notes are on the crystal's structure and ground state.", "r²SCAN can choose the wrong magnetic order, or give one to a crystal that really has none."], "caution": "The crystal's structure or ground state is in some doubt; see the notes after the results.", "values": {"refractive_index_at_long_wavelengths": 2.3, "electronic_permittivity": 5.28, "refractive_index_at_589_nm": 2.39, "refractive_index_at_589_nm_by_polarisation": {"across c": 2.42, "along c": 2.33}, "birefringence_at_long_wavelengths": 0.065, "birefringence_at_589_nm": 0.086, "abbe_number": 18, "onset_of_direct_absorption_at_1_per_μm_eV": 3.36, "onset_above_band_gap_eV": 0.68, "onset_of_direct_absorption_at_10_per_μm_eV": 3.61, "direct_absorption_at_589_nm_per_μm": 0, "efficiency_of_an_ideal_solar_cell_0.5_μm_thick_by_direct_absorption_percent": 1.5}, "structure": {"cell": {"a": 4.189, "c": 19.554}, "sites": [["Mn", "4c", 0, 0.5, 0], ["Ac", "4e", 0, 0, 0.1837], ["O", "2a", 0, 0, 0], ["O", "4d", 0, 0.5, 0.25], ["Se", "4e", 0, 0, 0.4047]], "relaxed_in": "r²SCAN", "starting_structure": "a guess, made by putting other elements into another crystal's structure, and relaxing or resizing it with learned potentials"}, "ground_state": {"method": "r²SCAN", "program": "dft", "energy_above_hull_meV_per_atom": 0, "magnetic_order": "antiferromagnetic"}, "notes_on_the_results": {"notes": ["Every transition is moved up by 1.39 eV, which makes the least direct gap 3.16 eV, as in HSE06. The band gap in HSE06 is 2.68 eV, and without phonons nothing is absorbed between the two.", "The transition across r²SCAN's least direct gap is forbidden or nearly so: its Kane energy 2|p|²/m is under 0.01 eV. The first transition at that point whose mean Kane energy is 1 eV or more lies 1.67 eV higher.", "Some polarisation reaches 1 per μm at 3.35 eV, and at 3.94 eV all of them do, a spread of 0.58 eV. By axis, it is first reached at 3.35 eV across c and 3.94 eV along c.", "Up to 10 eV, the mean ε₂, smoothed by 0.1 eV, has peaks of 1.3 at 3.7 eV, 6.9 at 5.9 eV, 6.8 at 6.9 eV and 7.1 at 9.3 eV.", "Sunlight (AM1.5G) offers 4.2 mA/cm² above the band gap of 2.68 eV, of which a film 500 nm thick on a mirror, with no reflection at its front, absorbs 0.7 by direct transitions. With only the radiative loss of a perfect absorber with that gap, a film's efficiency would be 1.5%. With so indirect a gap a real film also absorbs with a phonon's help, as silicon does, and could be far more efficient.", "The remaining notes are on the crystal's structure and ground state.", "Without a U, the gap in r²SCAN of a compound with moments on an open d shell can be several times too narrow."]}, "run_times": {"this_property": ["HSE06 single point with band energies (18 atoms, 16 k-points, bands at 1 k-point, spin-polarised): 31 s on 32 vCPUs (Intel Xeon).", "r²SCAN single point with independent-particle optics, 2 runs (18 atoms, 128 k-points, spin-polarised): 34 s (1 k-point for the optics, 97 empty bands) and 15 min (135 empty bands, k·p interpolation between the k-points) on 16 vCPUs (Intel Xeon).", "Together these used 4.5 vCPU-hours."]}}